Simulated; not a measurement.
{"material": "amorphous As₃₉Se₄₈Te₁₃", "nominal_atomic_percent": {"As": 39.0, "Se": 48.0, "Te": 13.0}, "how_its_cells_were_made": "A learned potential (a NEP) cooled 6 melts of about 100 atoms (starting temperature 1200 K) at 0.7 K/ps, under 0.3 GPa, and another, PET-MAD, annealed them. VASP, in r²SCAN+rVV10 without spin, then relaxed each glass's atoms and volume at 0 K. The melts were cooled under a load, which was chosen to bring six trial glasses near their measured densities. So fast a quench leaves more disorder than a real glass has, and the composition may really crystallise or unmix.", "cell": "Number 4 of 6. One cell's values scatter about the glass's.", "atoms_in_the_cell": {"As": 40, "Se": 49, "Te": 13}, "structure": {"method": "A learned potential's quench, last relaxed in r²SCAN+rVV10 by our DFT code.", "cubic_cell_side_angstrom": 14.482, "positions_angstrom": {"As": [[11.17, 1.79, 2.51], [13.85, 9.28, 0.83], [2.01, 13.55, 12.67], [12.56, 3.86, 2.34], [11.82, 5.87, 12.5], [9.59, 13.92, 8.42], [1.89, 4.0, 10.01], [2.99, 3.68, 2.97], [10.92, 10.53, 2.15], [0.13, 0.68, 8.97], [8.73, 10.61, 10.5], [5.47, 12.24, 11.99], [10.39, 10.48, 7.21], [9.37, 6.34, 10.24], [2.59, 8.76, 0.04], [4.9, 0.18, 11.56], [2.14, 5.84, 5.9], [3.71, 1.73, 8.67], [2.61, 7.87, 9.54], [7.74, 9.1, 3.59], [9.05, 14.36, 0.47], [12.93, 1.08, 13.77], [10.53, 13.96, 5.08], [1.8, 5.85, 2.38], [2.74, 9.41, 6.34], [6.9, 9.04, 7.7], [11.09, 7.34, 2.11], [8.41, 12.15, 13.94], [10.64, 2.7, 7.51], [13.0, 9.11, 4.74], [5.75, 12.7, 4.31], [6.73, 3.37, 6.97], [6.87, 1.1, 0.09], [6.0, 6.17, 9.6], [5.04, 5.8, 11.87], [13.0, 4.95, 10.53], [1.96, 1.79, 0.38], [6.63, 3.89, 2.42], [2.54, 12.81, 4.81], [0.88, 1.89, 11.03]], "Se": [[12.53, 11.34, 3.77], [10.91, 7.9, 4.49], [9.84, 4.62, 11.88], [11.63, 13.4, 7.17], [10.92, 11.01, 9.5], [13.04, 3.08, 7.66], [13.43, 7.07, 1.88], [0.3, 4.71, 4.82], [0.48, 8.64, 13.3], [9.18, 8.35, 7.58], [1.22, 2.05, 2.67], [12.56, 9.47, 7.09], [1.96, 0.63, 7.41], [3.89, 6.14, 8.44], [6.0, 12.6, 14.29], [0.98, 7.8, 6.85], [6.19, 9.54, 5.41], [10.01, 1.55, 9.5], [8.68, 12.77, 11.57], [3.23, 6.9, 4.03], [13.21, 12.57, 11.53], [4.01, 3.04, 0.88], [0.04, 12.55, 13.58], [4.41, 12.87, 6.35], [3.2, 11.49, 12.32], [3.83, 7.88, 11.71], [6.34, 5.43, 5.82], [11.35, 7.62, 10.69], [13.07, 2.54, 11.15], [0.66, 5.56, 11.38], [11.44, 11.88, 0.22], [3.6, 3.88, 11.72], [6.92, 1.34, 12.17], [7.92, 3.35, 0.47], [1.45, 9.59, 2.02], [1.15, 11.18, 5.88], [5.24, 0.24, 3.09], [4.44, 2.62, 6.59], [3.91, 11.6, 3.19], [7.28, 11.26, 8.66], [5.35, 0.0, 9.22], [10.45, 5.02, 1.91], [2.85, 14.03, 0.41], [5.78, 8.86, 2.16], [3.04, 6.39, 0.43], [6.59, 3.87, 9.4], [8.52, 0.08, 6.34], [11.85, 1.47, 4.8], [3.5, 9.94, 8.61]], "Te": [[9.41, 8.39, 14.23], [0.44, 12.62, 9.69], [12.95, 0.09, 1.7], [7.08, 8.59, 12.69], [7.12, 1.82, 3.94], [9.87, 5.2, 7.8], [13.29, 3.67, 14.33], [8.61, 11.57, 2.99], [6.55, 7.09, 0.51], [11.41, 9.85, 12.97], [8.33, 5.13, 4.16], [10.38, 1.07, 13.07], [12.67, 5.27, 6.32]]}}, "density": {"method": "The volume that VASP's r²SCAN+rVV10 gave after the learned potential's quench.", "known_error": "It was about 4% under the measured density in 32 chalcogenide glasses and films.", "g_per_cm3": 4.66}, "thermal_conductivity": {"method": "Calculated by the harmonic theory of Allen and Feldman, in r²SCAN+rVV10 without spin, by our plane-wave PAW DFT code. That relaxed the cell's atoms again at its volume, to 0.003 eV/Å, and found its force constants by perturbation theory, at 300 eV and Γ. They were interpolated to 4×4×4 wavevectors, with the long-ranged forces of the Born charges. A mode's diffusivity sums its couplings to the others by the heat flux, and we gave that sum's delta function a Gaussian's standard deviation of 0.35 meV, which is four spacings of the lower half of the modes. The modes have Bose–Einstein statistics, and the structure is frozen at every temperature. Anharmonicity, the long free paths of sound waves, any electrons' heat and a film's interfaces are left out.", "known_error": "It usually reads low, and it failed its check on changes. For about 35 chalcogenide glasses and films at room temperature, it gave a median of about 0.75 of the measured value, and 0.6 to 1.15 for eight in ten. Most bulk selenides read about 0.7, as did Ge₂Sb₂Te₅, the best-measured film, while one laboratory's films and two Te-rich glasses mostly read high. It followed the changes among bulk Ge–Ga–Se glasses, but among like tellurides it did worse than assuming none. Other temperatures are unchecked, and many such glasses soften or crystallise below 600 K.", "at_300_k_w_per_m_k": 0.139, "along_x_y_and_z_at_300_k_w_per_m_k": [0.138, 0.131, 0.147], "by_temperature_w_per_m_k": {"100 K": 0.126, "150 K": 0.133, "200 K": 0.136, "250 K": 0.138, "300 K": 0.139, "400 K": 0.14, "500 K": 0.14, "600 K": 0.14}}, "dielectric_response": {"method": "Perturbation theory in r²SCAN+rVV10 by our DFT code, on one shifted k-point, with the ions' part from the harmonic modes at Γ. One soft mode can dominate that part in a cell.", "known_error": "These weren't checked against measurements, and defect levels in a quenched cell's gap can inflate them. In 99 chalcogenide cells the electronic constant was a median 6% above that of a method in VASP, and the static one 9%.", "electronic_dielectric_constant": 10.0, "static_dielectric_constant": 15.6, "mean_born_charges_e": {"As": 1.57, "Se": -1.25, "Te": -0.11}}, "run_times": ["r²SCAN+rVV10 relaxation, perturbation theory with a field and Allen–Feldman sums in our DFT code (102 atoms): 1,187 s on 16 vCPUs (AMD EPYC)."]}